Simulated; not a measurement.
{"formula": "Ga3AlO6", "space_group": "R-3", "property": "band gap under pressure", "method": {"name": "r²SCAN, from cells of slightly less and more volume with the shape and atoms relaxed, at 0 K", "program": "dft", "known_error": "In our tests of r²SCAN on nine mostly stiff crystals without moments, the gap's dE/d ln V was on average 1.0 eV from the measured one and its dE/dP 7 meV per GPa, though a soft crystal's error per GPa can be many times that."}, "notes": ["The remaining notes are on the crystal's structure and ground state.", "The gap in r²SCAN is typically 20 to 30% too narrow, by our tests."], "values": {"gap_slope_with_pressure_meV_per_GPa": 47.0, "gap_slope_with_log_volume_eV": -11.3, "least_direct_gap_slope_with_log_volume_eV": -11.6, "hydrostatic_bulk_modulus_GPa": 240}, "structure": {"cell": {"a": 4.929, "c": 26.675}, "sites": [["Ga", "6c", 0, 0, 0.0737], ["Ga", "6c", 0, 0, 0.1784], ["Ga", "6c", 0, 0, 0.3213], ["Al", "6c", 0, 0, 0.4258], ["O", "18f", 0.001, 0.2994, 0.3759], ["O", "18f", 0.0109, 0.6955, 0.1246]], "relaxed_in": "r²SCAN", "starting_structure": "an ordered model of a disordered alloy, made by putting other elements into a structure from the Materials Project or the Crystallography Open Database and relaxing it with the learned potential PET-OMat"}, "ground_state": {"method": "r²SCAN", "program": "dft", "energy_above_hull_meV_per_atom": 21, "band_gap_eV": 4.21, "magnetic_order": "none"}, "notes_on_the_results": {"notes": ["With 2% less and more volume (steps of 0.02 in ln V), and the shape and atoms relaxed, the pressure changes by +5.00 and −4.59 GPa, which is a bulk modulus of 240 GPa. Each 1% of volume changes a by 0.31% and c by 0.39%.", "The r²SCAN gap changes by +227 meV when squeezed and by −223 meV when stretched, so dE/d ln V is −11.25 eV and dE/dP is 47.0 meV per GPa.", "The least direct gap changes by +233 meV when squeezed and by −230 meV when stretched, so its dE/d ln V is −11.58 eV and its dE/dP is 48.3 meV per GPa."]}, "run_times": {"this_property": ["r²SCAN relaxation in a fixed cell, 5 runs (20 atoms, 242 k-points): from 8 s (1 step) to 19 s (5 steps) on 16 vCPUs (AMD EPYC), summing to 61 s.", "r²SCAN single point with band energies, 3 runs (20 atoms, 50 k-points, bands at 34 k-points): 11 to 12 s each on 4 vCPUs (AMD EPYC), summing to 34 s.", "Together these used 19 vCPU-minutes."]}}